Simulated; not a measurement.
{"formula": "Cs2Cr(SO4)2·6H2O", "space_group": "P2_1/c", "property": "electric field gradients and quadrupole couplings", "method": {"name": "r²SCAN+U (U = 1 eV on Cr)", "program": "dft", "known_error": "In our tests on 74 crystals, none a known magnet or with a U, 83 quadrupole couplings lay typically 10% from the measured ones, but small ones can be far off, and in four salts with nearly degenerate d orbitals Fe's Mössbauer splittings were mostly 1.6 to 3 times too large."}, "notes": ["The gradients are for atoms at rest. Vzz is the tensor's principal value of largest size. A coupling is the size of eQVzz/h, for the isotope's tabulated quadrupole moment Q (Stone, IAEA, INDC(NDS)-0833, 2021). A site's number counts its element's sites in the structure's order.", "The gradients are those of the magnetic state, whose order, uneven filling of the orbitals or slight distortion can give a site a gradient or an asymmetry that the structure's symmetry forbids. Where it makes a site's atoms differ, the largest is given. An NQR line leaves out the hyperfine field of that order, which would split it.", "Our tests had no ²H. Where water or a CH₃, NH₃ or NH₄ group turns, a measured coupling is an average, and can be far smaller.", "The remaining notes are on the crystal's structure and ground state.", "In our tests on oxides, the gap in r²SCAN with a U missed measured ones by 0.5 eV on average, and was about as often too wide as too narrow.", "r²SCAN+U can choose the wrong magnetic order, or give one to a crystal that really has none."], "caution": "Some of these results are doubtful; see the notes after them.", "values": {"sites": {"Cs": {"Vzz_1e21_V_per_m2": 2.48, "asymmetry": 0.48, "isotope": "133Cs", "quadrupole_coupling_size_MHz": 0.205, "highest_NQR_line_MHz": 0.043}, "Cr": {"Vzz_1e21_V_per_m2": -5.79, "asymmetry": 0.25, "isotope": "53Cr", "quadrupole_coupling_size_MHz": 21.0, "highest_NQR_line_MHz": 10.6}, "H1": {"Vzz_1e21_V_per_m2": 3.48, "asymmetry": 0.11, "isotope": "2H", "quadrupole_coupling_size_MHz": 0.24, "highest_NQR_line_MHz": 0.187}, "H2": {"Vzz_1e21_V_per_m2": 3.5, "asymmetry": 0.11, "isotope": "2H", "quadrupole_coupling_size_MHz": 0.242, "highest_NQR_line_MHz": 0.188}, "H3": {"Vzz_1e21_V_per_m2": 3.31, "asymmetry": 0.12, "isotope": "2H", "quadrupole_coupling_size_MHz": 0.229, "highest_NQR_line_MHz": 0.179}, "H4": {"Vzz_1e21_V_per_m2": 3.2, "asymmetry": 0.13, "isotope": "2H", "quadrupole_coupling_size_MHz": 0.221, "highest_NQR_line_MHz": 0.173}, "H5": {"Vzz_1e21_V_per_m2": 3.1, "asymmetry": 0.13, "isotope": "2H", "quadrupole_coupling_size_MHz": 0.214, "highest_NQR_line_MHz": 0.167}, "H6": {"Vzz_1e21_V_per_m2": 3.19, "asymmetry": 0.13, "isotope": "2H", "quadrupole_coupling_size_MHz": 0.221, "highest_NQR_line_MHz": 0.172}, "S": {"Vzz_1e21_V_per_m2": -0.86, "asymmetry": 0.88, "isotope": "33S", "quadrupole_coupling_size_MHz": 1.45, "highest_NQR_line_MHz": 0.813}, "O1": {"Vzz_1e21_V_per_m2": -13.4, "asymmetry": 0.8, "Vzz_axis": "at 88° to the line to its nearest atom, an H", "isotope": "17O", "quadrupole_coupling_size_MHz": 8.27, "highest_NQR_line_MHz": 2.26}, "O2": {"Vzz_1e21_V_per_m2": 13.6, "asymmetry": 0.11, "Vzz_axis": "towards a neighbouring S", "isotope": "17O", "quadrupole_coupling_size_MHz": 8.45, "highest_NQR_line_MHz": 2.53}, "O3": {"Vzz_1e21_V_per_m2": -12.7, "asymmetry": 0.76, "Vzz_axis": "at 85° to the line to its nearest atom, an H", "isotope": "17O", "quadrupole_coupling_size_MHz": 7.85, "highest_NQR_line_MHz": 2.16}, "O4": {"Vzz_1e21_V_per_m2": 13.4, "asymmetry": 0.06, "Vzz_axis": "towards a neighbouring S", "isotope": "17O", "quadrupole_coupling_size_MHz": 8.28, "highest_NQR_line_MHz": 2.48}, "O5": {"Vzz_1e21_V_per_m2": -12.9, "asymmetry": 0.68, "Vzz_axis": "at 84° to the line to its nearest atom, an H", "isotope": "17O", "quadrupole_coupling_size_MHz": 8.0, "highest_NQR_line_MHz": 2.23}, "O6": {"Vzz_1e21_V_per_m2": 13.4, "asymmetry": 0.1, "Vzz_axis": "towards a neighbouring S", "isotope": "17O", "quadrupole_coupling_size_MHz": 8.32, "highest_NQR_line_MHz": 2.49}, "O7": {"Vzz_1e21_V_per_m2": 13.6, "asymmetry": 0.15, "Vzz_axis": "towards a neighbouring S", "isotope": "17O", "quadrupole_coupling_size_MHz": 8.4, "highest_NQR_line_MHz": 2.51}}}, "structure": {"cell": {"a": 6.326, "b": 12.876, "c": 9.513, "beta": 105.87}, "sites": [["Cs", "4e", 0.3529, 0.1455, 0.6179], ["Cr", "2a", 0, 0, 0], ["H", "4e", 0.0256, 0.6912, 0.6815], ["H", "4e", 0.0843, 0.6044, 0.7999], ["H", "4e", 0.0869, 0.1264, 0.2271], ["H", "4e", 0.31, 0.6422, 0.5321], ["H", "4e", 0.3196, 0.0966, 0.2006], ["H", "4e", 0.3338, 0.5685, 0.4058], ["S", "4e", 0.265, 0.6432, 0.1194], ["O", "4e", 0.0014, 0.1182, 0.8006], ["O", "4e", 0.0576, 0.6742, 0.1532], ["O", "4e", 0.1624, 0.1092, 0.1526], ["O", "4e", 0.2171, 0.5787, 0.9864], ["O", "4e", 0.2912, 0.5697, 0.498], ["O", "4e", 0.3896, 0.7372, 0.1007], ["O", "4e", 0.4023, 0.5814, 0.2442]], "relaxed_in": "r²SCAN+U (U = 1 eV on Cr)", "starting_structure": "a measured one from the Crystallography Open Database"}, "ground_state": {"method": "r²SCAN+U", "program": "dft", "energy_above_hull_meV_per_atom": 31, "magnetic_order": "ferromagnetic", "kind_of_order_is_decided_in_this_method": false}, "notes_on_the_results": {"notes": ["By Löwdin's projections, O2's p orbital along the axis of Vzz holds 1.44 electrons, and the two across it 1.79 each on average; O6's p orbital along the axis of Vzz holds 1.44 electrons, and the two across it 1.78 each on average; O7's p orbital along the axis of Vzz holds 1.44 electrons, and the two across it 1.78 each on average. These counts move charge from anions to cations, so they compare only between sites with like neighbours, and to about 0.03 electron. In our tests such counts followed large changes of a gradient, but not always those of about 10%.", "Where the asymmetry is near 1, Vzz's sign and axis say little.", "The remaining notes are on the crystal's structure and ground state.", "The magnetic order is undecided, since the lowest states are too close to rank with confidence.", "The electrons with a U may settle in several states, and this is the lowest that a search found in this cell."]}, "run_times": {"this_property": ["r²SCAN+U single point with electric field gradients (62 atoms, 48 k-points, spin-polarised): 1.9 min on 16 vCPUs (Intel Xeon).", "r²SCAN+U single point (62 atoms, 48 k-points, spin-polarised): 3.1 min on 16 vCPUs (Intel Xeon).", "Together these used 79 vCPU-minutes."]}}